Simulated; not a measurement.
{"formula": "TlMnVSe3", "space_group": "Cmcm", "property": "electric field gradients and quadrupole couplings", "method": {"name": "r²SCAN", "program": "dft", "known_error": "In our tests on 74 crystals, none a known magnet or with a U, 83 quadrupole couplings lay typically 10% from the measured ones, but small ones can be far off, and in four salts with nearly degenerate d orbitals Fe's Mössbauer splittings were mostly 1.6 to 3 times too large."}, "notes": ["The gradients are for atoms at rest. Vzz is the tensor's principal value of largest size. A coupling is the size of eQVzz/h, for the isotope's tabulated quadrupole moment Q (Stone, IAEA, INDC(NDS)-0833, 2021). A site's number counts its element's sites in the structure's order.", "Spin–orbit coupling is left out, which can move the gradients at and beside Tl. In our tests it moved some heavy elements' by next to nothing, and Bi's in Bi₂Se₃ by over half.", "We haven't compared a gradient at Tl with measurement, so the known error doesn't cover it.", "The gradients are those of the magnetic state, whose order, uneven filling of the orbitals or slight distortion can give a site a gradient or an asymmetry that the structure's symmetry forbids. Where it makes a site's atoms differ, the largest is given. An NQR line leaves out the hyperfine field of that order, which would split it.", "The remaining notes are on the crystal's structure and ground state.", "Without a U, r²SCAN can turn an insulating sulfide or selenide with moments into a metal, as r²SCAN did GaV₄S₈ in our tests, though most such metals had no gap in HSE06 either.", "r²SCAN can give a metal moments that are too large, or that the real one lacks, and can choose the wrong order."], "caution": "Some of these results are doubtful; see the notes after them.", "structure": {"cell": {"a": 3.733, "b": 14.848, "c": 10.165}, "sites": [["Tl", "4c", 0, 0.251, 0.25], ["Mn", "4c", 0, 0.5422, 0.25], ["V", "4a", 0, 0, 0], ["Se", "4c", 0, 0.9343, 0.25], ["Se", "8f", 0, 0.3793, 0.539]], "relaxed_in": "r²SCAN", "starting_structure": "a calculated one from the Alexandria database"}, "values": {"sites": {"Tl": {"Vzz_1e21_V_per_m2": -6.96, "asymmetry": 0.1}, "Mn": {"Vzz_1e21_V_per_m2": -3.4, "asymmetry": 0.76, "isotope": "55Mn", "quadrupole_coupling_size_MHz": 27.1, "highest_NQR_line_MHz": 7.47}, "V": {"Vzz_1e21_V_per_m2": -4.29, "asymmetry": 0.58, "Vzz_axis": "towards a neighbouring Se", "isotope": "51V", "quadrupole_coupling_size_MHz": 5.4, "highest_NQR_line_MHz": 1.12}, "Se1": {"Vzz_1e21_V_per_m2": 4.74, "asymmetry": 0.32}, "Se2": {"Vzz_1e21_V_per_m2": -5.87, "asymmetry": 0.37}}}, "ground_state": {"method": "r²SCAN", "program": "dft", "energy_above_hull_meV_per_atom": 57, "magnetic_order": "antiferromagnetic"}, "notes_on_the_results": {"notes": ["By Löwdin's projections, V's d orbitals hold 3.70 electrons, and dxy + dx²−y² − (dxz + dyz)/2 − dz² is −0.41, with z along the axis of Vzz. These counts move charge from anions to cations, so they compare only between sites with like neighbours, and to about 0.03 electron. A positive imbalance makes Vzz more positive, but uneven p orbitals, which aren't counted, often outweigh it.", "At Tl, Mn, Se1 and Se2, a coarser mesh of k-points may change the gradient by up to a quarter, or by 0.04 × 10²¹ V/m² where it is small."]}, "run_times": {"this_property": ["r²SCAN single point with electric field gradients, 2 runs (24 atoms, spin-polarised): 3.1 min (168 k-points) and 4.4 min (360 k-points) on 16 vCPUs (Intel Xeon).", "r²SCAN single point (24 atoms, 160 k-points, spin-polarised): 2.7 min on 16 vCPUs (Intel Xeon).", "Together these used 2.7 vCPU-hours."]}}